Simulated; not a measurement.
{"formula": "InTe5", "space_group": "Cm", "property": "surface energy and work function", "of": {"face": "(1 0 -1)", "terminations": ["half a plane of Te, with Te at 2.54 Å and 2 Te at 2.75 Å beneath it as cut", "half a plane of Te, with InTe at 0.27 Å beneath it as cut"]}, "method": {"name": "r²SCAN+rVV10 on a slab", "program": "dft", "known_error": "In our r²SCAN tests, work functions were 0.2 eV too low on average and up to 0.7 (37 faces of 16 crystals), and five elements' mean surface energies within 21% of measurement; compounds' are untested."}, "notes": ["The surface stress is rough: in our test on one face of a metal, it went from 0.8 to 1.9 N/m with the mesh and the thickness.", "The cut leaves half of one plane on each side, and a face that ends in a whole plane can have very different values.", "The cut breaks 6.8 Te–Te (2.98 to 3.38 Å) and 4.3 In–Te (2.98 to 3.13 Å) bonds per nm², for the two new faces together.", "The slab's two sides differ, so its energy and stress are their means, and any pair of numbers is in the order of the terminations.", "The slab is bare and stoichiometric. A learned potential (PET-OMat) chose its cut and starting positions, from which r²SCAN+rVV10 relaxed it, with its middle held. A reconstruction may have been missed, and no other thickness was tried.", "The values leave out spin–orbit coupling."], "caution": "Some of these results are doubtful; see the notes after them.", "values": {"mean_surface_energy_J_per_m2": 0.36, "work_function_eV": [4.87, 4.91], "mean_tensile_surface_stress_averaged_over_directions_N_per_m": -0.2, "outer_atoms_move_out_from_slab_middle_A": [{"Te": -1.09}, {"Te": 0.14}]}, "structure": {"cell": {"a": 7.646, "b": 4.275, "c": 11.483, "beta": 91.01}, "sites": [["In", "2a", 0, 0, 0], ["Te", "2a", 0.0676, 0, 0.4991], ["Te", "2a", 0.3209, 0, 0.8567], ["Te", "2a", 0.3675, 0, 0.3366], ["Te", "2a", 0.6576, 0, 0.1462], ["Te", "2a", 0.7026, 0, 0.6614]], "relaxed_in": "r²SCAN+rVV10", "starting_structure": "a calculated one from the Alexandria database", "slab": {"atoms": 60, "thickness_A": 16.0, "surface_cell": {"a": 4.28, "b": 27.37, "gamma": 90.0}}}, "ground_state": {"method": "r²SCAN+rVV10", "program": "dft", "energy_above_hull_meV_per_atom": 97, "magnetic_order": "none"}, "notes_on_the_results": {"notes": ["Relaxing forms new Te–Te bonds of 3.00 Å in place of severed ones.", "It moves Te atoms by up to 1.5 Å, so the values are of a face that has rearranged, and may no longer end as it was cut.", "The atoms of so soft a crystal can stay where the learned potential left them, with forces under the limit, so the outer atoms' moves are unsure.", "Another cut of this face, which the learned potential puts about as low or lower, wasn't calculated to the end or failed a check.", "The remaining notes are on the crystal's structure and ground state.", "The crystal's relaxation moved far from the starting structure."]}, "run_times": {"this_property": ["The learned potential PET-OMat, first guess at the structure, which DFT may not use (6 atoms): 11 s on 4 vCPUs (AMD EPYC).", "The learned potential PET-OMat, screening and relaxations of candidate slabs, 3 runs (at most 112 atoms): from 29 s (1 face) to 4.9 min (15 faces) on 16 vCPUs (AMD EPYC), summing to 7.4 min.", "r²SCAN+rVV10 relaxation in a fixed cell, 5 runs (cell with vacuum): from 90 s (12 atoms, 45 k-points, 11 steps) to 9.9 min (60 atoms, 18 k-points, 13 steps) on 16 vCPUs, summing to 21 min.", "r²SCAN+rVV10 relaxation in a fixed cell (6 atoms, 81 k-points, cell with vacuum, 6 steps): 69 s on 4 vCPUs (AMD EPYC 7R32).", "r²SCAN+rVV10 single point, 7 runs: from 36 s (6 atoms, 1,105 k-points) to 3.8 min (60 atoms, 26 k-points, cell with vacuum) on 16 vCPUs, summing to 10 min.", "r²SCAN+rVV10 single point, 4 runs: from 36 s (6 atoms, 169 k-points, cell with vacuum) to 3.3 min (12 atoms, 546 k-points) on 4 vCPUs, summing to 6.4 min.", "Together these used 11 vCPU-hours.", "These runs were for 6 cuts of its faces together."]}}